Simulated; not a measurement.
{"formula": "LiCa2InCl6", "space_group": "R3", "property": "spin–orbit splittings at the band edges", "method": {"name": "r²SCAN with spin–orbit coupling", "program": "dft", "known_error": "In our tests on 11 semiconductors with no atom heavier than tellurium, r²SCAN's split-off energies were typically 5% under the measured ones (in Carrier and Wei, arXiv:cond-mat/0403409), while its gaps are usually too narrow, and its spin splittings have had only one test against measurement (Sakano et al., arXiv:1205.3005)."}, "notes": ["The bands, and so the gap, were made self-consistent with spin–orbit coupling, with no atom moved.", "Coordinates of k are in the reciprocal axes of the conventional cell.", "The remaining notes are on the crystal's structure and ground state.", "The gap of a halide in r²SCAN+rVV10 is typically 25 to 35% too narrow, by our tests."], "structure": {"cell": {"a": 7.021, "c": 18.617}, "sites": [["Li", "3a", 0, 0, 0], ["Ca", "3a", 0, 0, 0.1952], ["Ca", "3a", 0, 0, 0.6792], ["In", "3a", 0, 0, 0.4655], ["Cl", "9b", 0.0037, 0.3392, 0.2662], ["Cl", "9b", 0.0908, 0.7375, 0.7605]], "relaxed_in": "r²SCAN+rVV10", "starting_structure": "a calculated one from the Alexandria database"}, "values": {"r²SCAN_gap_without_the_coupling_eV": 3.72, "r²SCAN_gap_with_the_coupling_eV": 3.69, "valence_top_at": "near k = (0.26, −0.03, 1.48)", "conduction_bottom_at": "near k = (0.03, 0, 1.49)", "valence_spin_splitting_meV": 3, "conduction_spin_splitting_meV": 5, "conduction_spin_splitting_coefficient_α_eV_Å": 0.09}, "ground_state": {"method": "r²SCAN+rVV10", "program": "dft", "energy_above_hull_meV_per_atom": 57, "magnetic_order": "none"}, "notes_on_the_results": {"notes": ["Without the coupling, neither edge is a threefold level that lies clear of the other bands, so no split-off energy is given.", "Spins at the valence edge: the band's two branches lie 3.2 meV apart. The edge is a valley away from the k-points at which time reversal makes them meet, so it has no linear coefficient.", "Spins at the conduction edge: the band's two branches lie 5.3 meV apart. The edge lies 0.029 Å⁻¹ from the zone-boundary point k = (0, 0, 1.5), where time reversal makes them meet, and under 1 meV lower than the band there. Near that point they part by 2αk, with a linear coefficient α of 0.09 eV Å across [0 0 1] and next to nothing along it. The spins circle round the point at right angles to k, in Rashba's pattern. Their component along any one axis makes up at most 50% of their squared length, with each direction of k weighted by its splitting squared. Rashba's pattern makes up 93% of the spins' squared length, with the same weights."]}, "run_times": {"this_property": ["r²SCAN single point, 2 runs (10 atoms): 6 s (50 k-points) and 19 s (162 k-points) on 4 vCPUs (Intel Xeon).", "r²SCAN single point with band energies, 2 runs (10 atoms, 50 k-points): 13 s (bands at 41 k-points) and 14 s (bands at 18 k-points) on 4 vCPUs (Intel Xeon).", "r²SCAN+SOC single point with band energies (10 atoms, 50 k-points, with a search for the band edges over many further k-points): 23 s on 16 vCPUs (Intel Xeon).", "Together these used 9.6 vCPU-minutes."]}}